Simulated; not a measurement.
{"formula": "La2RhPd3P4", "space_group": "P-4m2", "property": "relaxed structure and formation energy", "method": {"name": "r²SCAN", "program": "dft", "known_error": "On compounds other than oxides and halides in our tests, it missed measured formation enthalpies by 0.06 eV per atom and volumes by 1.6% on average. Its competing phases and elements may have used any of our builds. Put on one zero, their energies agreed within 0.13 meV per atom in nine of ten, but about one magnetic run in fifty ended in another state."}, "notes": ["A learned potential took the relaxation's first steps, and DFT finished it. No distortion of lower symmetry was looked for, except any that an order of spins or orbitals brings, so the crystal may be unstable against one.", "The hull is built from a list of measured and predicted phases of these elements, in the same method. Most of those were relaxed by a learned potential and then loosely by DFT, which in a few left the potential's cell as it was.", "In our tests the cohesive energies of 22 transition metals missed by 0.4 eV per atom on average, and a compound carries its elements' errors in proportion.", "The states at the Fermi level are averaged over about 0.1 eV.", "A label such as Pd1 counts that element's sites, in the structure's order.", "Our list of phases has no other structure of this formula, so none was compared."], "values": {"formation_energy_eV_per_atom": -1.07, "energy_above_hull_meV_per_atom": 96, "cohesive_energy_eV_per_atom": 4.98, "band_gap_eV": 0.0, "states_at_fermi_level_per_eV_per_atom": 0.41, "unenhanced_sommerfeld_coefficient_mJ_per_K2_per_mol_of_atoms": 0.95, "density_g_per_cm3": 7.7, "volume_Å3_per_atom": 17.77, "magnetic_order": "none", "dimensions_of_bonding": 3, "is_polar": false, "nearest_neighbours_Å": {"Pd–P": 2.42, "Rh–P": 2.48, "La–P": 3.19}, "neighbours": {"La": "8 P (4 at 3.19 and 4 at 3.27 Å), 2 Rh at 3.26 Å and 7 Pd (2 at 3.26, 4 at 3.29 and 1 at 3.47 Å) [1 more P at 3.69 Å]", "Rh": "4 P at 2.48 Å, 4 Pd at 3.04 Å and 4 La at 3.26 Å [RhP₄ tetrahedron, angles 104 to 120°]", "Pd1": "4 P at 2.48 Å, 4 Rh at 3.04 Å and 4 La at 3.26 Å [PdP₄ tetrahedron, angles 104 to 120°]", "Pd2": "5 P (4 at 2.42 and 1 at 2.45 Å) and 5 La (4 at 3.29 and 1 at 3.47 Å) [distorted PdP₅ square pyramid]", "P1 and P2": "4 Pd at 2.42 Å and 4 La at 3.19 Å", "P3": "3 Pd (1 at 2.45 and 2 at 2.48 Å), 2 Rh at 2.48 Å and 4 La at 3.27 Å"}, "shortest_distances_of_other_pairs_Å": {"Pd–Pd": 3.77}, "lowest_mixture_of_other_formulas": [{"formula": "La2Pd4P3", "space_group": "I-4m2", "share_of_atoms": 0.54, "formation_energy_eV_per_atom": -1.188, "structure_is_by_analogy": true}, {"formula": "LaRhPdP2", "space_group": "P4/nmm", "share_of_atoms": 0.3, "formation_energy_eV_per_atom": -1.207, "structure_is_by_analogy": true}, {"formula": "RhP2", "space_group": "P2_1/c", "share_of_atoms": 0.12, "formation_energy_eV_per_atom": -0.741, "structure_is_from": "the Materials Project"}, {"formula": "LaP", "space_group": "Fm-3m", "share_of_atoms": 0.04, "formation_energy_eV_per_atom": -1.823, "structure_is_from": "the Materials Project"}], "energy_above_that_mixture_meV_per_atom": 96}, "structure": {"cell": {"a": 4.302, "c": 9.606}, "sites": [["La", "2g", 0, 0.5, 0.2545], ["Rh", "1a", 0, 0, 0], ["Pd", "1b", 0.5, 0.5, 0], ["Pd", "2g", 0, 0.5, 0.6158], ["P", "1c", 0.5, 0.5, 0.5], ["P", "1d", 0, 0, 0.5], ["P", "2g", 0, 0.5, 0.8709]], "relaxed_in": "r²SCAN", "before_relaxation": {"source": "a calculated one from the Alexandria database", "space_group": "P-4m2", "cell": {"a": 4.322, "c": 9.599}, "sites": [["La", "2g", 0, 0.5, 0.2555], ["Rh", "1a", 0, 0, 0], ["Pd", "1b", 0.5, 0.5, 0], ["Pd", "2g", 0, 0.5, 0.617], ["P", "1c", 0.5, 0.5, 0.5], ["P", "1d", 0, 0, 0.5], ["P", "2g", 0, 0.5, 0.8716]]}}, "notes_on_the_results": {"notes": ["Through its 8 P, La shares faces with 4 La and 5 Pd, edges with 4 La, 2 Rh and 2 Pd, and corners with 4 La, 4 Rh and 8 Pd. Through its 4 P, Rh shares edges with 4 La and 4 Pd, and corners with 8 La, 4 Rh (Rh–P–Rh 120°) and 4 Pd. Through its 4 P, Pd1 shares edges with 4 La and 4 Rh, and corners with 8 La and 8 Pd (Pd–P–Pd 120°). Through its 5 P, Pd2 shares faces with 5 La, edges with 4 Pd, and corners with 4 La, 2 Rh and 6 Pd (Pd–P–Pd 120 to 125°).", "The formation energy is relative to double hcp La, fcc Rh, fcc Pd (ferromagnetic in r²SCAN, unlike the real metal; the moments lower that metal by about 10 meV per Pd atom) and black P (measured enthalpies usually start from red P or else from white P, which lies higher).", "No lower state came from starting with parallel or opposed spins."]}, "run_times": {"relaxation_and_ground_state": ["The learned potential PET-MAD, first guess at the structure, which DFT may not use (10 atoms): 14 s on 4 vCPUs (AMD EPYC).", "r²SCAN single point, 9 runs (10 atoms): from 10 s (192 k-points, light settings) to 22 s (192 k-points, spin-polarised, light settings) on 4 vCPUs (AMD EPYC), summing to 2.2 min.", "r²SCAN single point, 3 runs (20 atoms, spin-polarised, light settings): from 15 s (100 k-points) to 37 s (128 k-points) on 16 vCPUs (AMD EPYC), summing to 71 s.", "r²SCAN relaxation (10 atoms, 216 k-points, 4 steps): 26 s on 4 vCPUs (AMD EPYC).", "r²SCAN relaxation (10 atoms, 486 k-points, 4 steps): 13 s on 16 vCPUs (AMD EPYC).", "r²SCAN single point with band energies (10 atoms, 256 k-points, bands at 126 k-points): 14 s on 16 vCPUs (AMD EPYC).", "Together these used 38 vCPU-minutes."]}}